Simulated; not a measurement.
{"formula": "Ba2Zr6O13", "space_group": "C2/m", "property": "optical response and colour of a metal", "method": {"name": "r²SCAN", "program": "dft", "known_error": "In our tests on 21 metals, its reflectance near 633 nm missed the measured one by 4 percentage points in the median, but by 19 to 28 in copper, TiN and AuAl₂, and in an earlier test by 38 in VN."}, "notes": ["The spectrum is that of independent particles, without local fields or spin–orbit coupling. The free electrons' damping isn't calculated, but taken as 0.1 eV. The transitions between bands are smeared by 0.1 eV, and their lifetimes, which would smooth peaks and dips, are left out.", "A reflectance is a flat surface's at normal incidence, and the colour is that of its mirror reflection in daylight. They and ε are means over polarisations. The film is free-standing and has that mean ε, and the sunlight is AM1.5G. The sphere is far smaller than the wavelength, and a value for a range is a mean over photon energy. The dip is the lowest clear local minimum from 390 to 750 nm, and its place is only rough.", "The lowest plasmon is taken as the first energy at which ε₁ rises through zero with an ε₂ under 2, or under 5 if that zero is sharp. The strongest peak of energy loss can lie far higher."], "caution": "Some of these results are doubtful; see the notes after them.", "values": {"unscreened_plasma_energy_of_free_electrons_eV": 1.91, "least_unscreened_plasma_energy_over_polarisations_eV": 0.15, "polarisation_of_plasmon_and_onset": "in the direction in which the crystal conducts best", "lowest_plasmon_eV": 1.86, "interband_onset_eV": null, "width_of_clear_window_above_plasmon_eV": 3.52, "reflectance_percent": {"450 nm": 14, "550 nm": 11, "633 nm": 12, "650 nm": 13}, "permittivity_at_633_nm": {"ε1": 3.5, "ε2": 0.6}, "dip_in_reflectance": {"wavelength_nm": 590, "reflectance_percent": 11}, "interband_ε2": {"0.5 eV": 2.7, "0.75 eV": 2.4, "1 eV": 1.5, "1.25 eV": 1.2, "1.5 eV": 0.99, "2 eV": 0.55, "3 eV": 2.8, "5 eV": 0.81}, "colour_CIELAB": {"L*": 40, "a*": 3, "b*": -6, "C*": 6}, "sunlight_absorbed_by_an_opaque_piece_percent": 78, "daylight_through_a_10_nm_film_percent": 89, "width_of_hyperbolic_range_eV": 1.23, "absorption_of_a_small_sphere_in_water_um2_per_um3": {"400 to 700 nm": 4.9, "700 to 1350 nm": 14}, "mean_interband_ε2_from_800_to_2500_nm": 1.8}, "structure": {"cell": {"a": 15.764, "b": 4.173, "c": 9.804, "beta": 96.97}, "sites": [["Ba", "4i", 0.4516, 0, 0.2163], ["Zr", "4i", 0.1207, 0, 0.1038], ["Zr", "4i", 0.1647, 0, 0.447], ["Zr", "4i", 0.2468, 0, 0.777], ["O", "2a", 0, 0, 0], ["O", "4i", 0.066, 0, 0.3022], ["O", "4i", 0.1286, 0, 0.6307], ["O", "4i", 0.169, 0, 0.9194], ["O", "4i", 0.2394, 0, 0.2571], ["O", "4i", 0.2999, 0, 0.5672], ["O", "4i", 0.3804, 0, 0.8783]], "relaxed_in": "r²SCAN", "starting_structure": "a guess, made by putting other elements into another crystal's structure, and relaxing or resizing it with learned potentials"}, "ground_state": {"method": "r²SCAN", "program": "dft", "energy_above_hull_meV_per_atom": 128, "magnetic_order": "none"}, "notes_on_the_results": {"notes": ["The free electrons' plasma energy is 1.91 eV (3.3 along b, 0.4 nearly perpendicular to the bc plane and 0.2 at 7° from c). The plasmon is given for light polarised in the direction in which the crystal conducts best. With the transitions between bands, the lowest plasmon lies at 1.86 eV, where that polarisation's ε₁ rises through zero and ε₂, with the free electrons' part, is 0.76.", "Up to 8 eV, the mean ε₂ of the transitions between bands has local peaks of 2.6 at 3.0 eV, 0.44 at 4.2 eV and 5.3 at 6.6 eV. For light polarised in the direction in which the crystal conducts best, the ε₂ of the transitions between bands is already over 1 at 0.3 eV, the lowest energy that is looked at, so no onset is given. But it falls under 1 higher up. Counting only energies below 5 eV, it stays there longest from 1.68 eV, and that stretch ends at 5.38 eV. It stays under 1 from the plasmon up to 5.38 eV, which is a clear window of 3.52 eV.", "At 633 nm, depending on the polarisation, the reflectance runs from 7 to 17%, a contrast of 10 points.", "Between 0.5 and 5 eV, a small sphere of it in water absorbs with its most prominent peak at 1.33 eV, where its cross-section for each volume is 27 μm² per μm³ and ε is −3.2 + 1.8i for the polarisation that absorbs most. The sphere's plasmon needs ε₁ near −3.5 and a small ε₂.", "From 0.3 eV, the lowest energy that is looked at, to 1.53 eV the crystal is hyperbolic: ε₁ is negative for one polarisation and positive for another, and in both larger in size than ε₂. The loss matters least at 0.38 eV, where ε is −61 + 20i along b and 4.4 + 0.83i at 13° from c. Its upper end is set by the negative ε₁, and just beyond it ε is −1.4 + 1.4i along b.", "Its free electrons move almost only along one direction. Such a metal often opens a gap by a Peierls distortion, which needs a larger cell or less symmetry than the relaxation allows.", "The remaining notes are on the crystal's structure and ground state.", "The ground state's Fermi level lies about 1.2 eV above a gap of about 3.5 eV, with 2 electrons between them for every 21 atoms."]}, "run_times": {"this_property": ["r²SCAN single point with independent-particle optics (21 atoms, 225 k-points, 137 empty bands): 40 min on 16 vCPUs (AMD EPYC)."]}}